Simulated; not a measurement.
{"formula": "Bi6GaO12", "space_group": "R-3", "property": "Bader charges", "method": {"name": "r²SCAN, with Bader's analysis of the density", "program": "our DFT code", "known_error": "In our tests on over 100 crystals, our DFT code's and VASP's mean charges of an element differed by 0.01 e in the median, and by about 0.3 e at most, in perchlorates, where our DFT code's match a calculation with all the electrons."}, "notes": ["A Bader charge is not an oxidation state: in a salt it's usually smaller, and in an alloy it also counts how the atoms share the space.", "Our own script averages the atoms' charges, and gives any maximum of the density on a bond between two like atoms of a non-metal or metalloid to those atoms.", "Electrons between the atoms, as in an electride, count as an atom's unless the density has a maximum there.", "The values leave out spin–orbit coupling.", "The remaining notes are on the crystal's structure and ground state.", "Without a U, r²SCAN can turn an insulating oxide or halide with moments into a metal.", "r²SCAN can give a metal moments that are too large, or that the real one lacks, and can choose the wrong order."], "caution": "The crystal's structure or ground state is in some doubt; see the notes after the results.", "values": {"mean_charges_e": {"Bi": 2.06, "Ga": 2.01, "O": -1.2}, "mean_basin_volumes_Å3": {"Bi": 16.9, "Ga": 7.4, "O": 13.8}}, "structure": {"cell": {"a": 10.014, "c": 9.49}, "sites": [["Bi", "18f", 0.0525, 0.2554, 0.6674], ["Ga", "3a", 0, 0, 0], ["O", "18f", 0.0398, 0.2121, 0.3862], ["O", "18f", 0.0486, 0.1912, 0.8896]], "relaxed_in": "r²SCAN", "starting_structure": "a calculated one from the Alexandria database"}, "ground_state": {"method": "r²SCAN", "program": "our DFT code", "energy_above_hull_meV_per_atom": 141, "magnetic_order": "ferromagnetic", "kind_of_order_is_decided_in_this_method": false}, "notes_on_the_results": {"notes": ["The remaining notes are on the crystal's structure and ground state.", "The magnetic order is undecided, since the lowest states are too close to rank with confidence.", "By the formula's charges, its Bi has a partly filled s shell, so in the real crystal those ions may split into two valences, and have no moments. In our tests the lowest forms of BaBiO₃, SrBiO₃ and BiO₂ had two Bi sites and no moments."]}, "run_times": {"this_property": ["Our DFT code, r²SCAN single point with Bader charges (19 atoms, 325 k-points, spin-polarised): 51 s on 16 vCPUs (AMD EPYC)."]}}